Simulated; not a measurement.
{"formula": "SrGa2Si2O8", "space_group": "C2/c", "property": "point defect", "of": {"defect": "Pm on Sr's site"}, "method": {"name": "HSE06 supercell at one k-point, with the atoms held where r²SCAN left them after a search in PBEsol, and corrected for its size, with the 4f electrons of Pm held in the core, as many as Pm³⁺ has", "program": "VASP 6.6.1, with our DFT code for the band gap and the permittivities, and pydefect 0.10.1 for the correction", "known_error": "This sort of defect wasn't checked systematically, but donors' levels deeper than 0.1 eV were 0.3 eV from measured ones on average, and anion vacancies' 0.5 eV; any level at which the 4f shell of Pm gains or loses an electron is missing, and so is any charge that needs one."}, "notes": ["Charges from +1 to −1 were calculated, in a supercell of 104 atoms whose images lie 11.8 Å apart. There, at one mean-value k-point, away from Γ, VASP relaxed eleven defect structures with PBEsol, and then, with r²SCAN, the best at each charge that the defect held. A relaxation stops, often at its first step in the second functional, once it is predicted to gain under 4 meV more in the first or 8 meV in the second, and that gain is counted. One that runs out of steps may have up to 50 meV left. The size correction (after Kumagai and Oba) uses a static permittivity of 5.7 to 10.9 by axis.", "The 4f electrons of Pm are held in the core, so any band edge, level or trapping that they would bring is left out.", "This Pm has its usual valence at a charge of +1, so at −1 the last electrons may be trapped on the host's atoms beside it. Only the nearest neighbours are listed, so longer bonds may be left out.", "The remaining notes are on the crystal's structure and ground state.", "A real form can lie above another if it is made at high pressure or temperature. DFT can also misrank two forms, as r²SCAN puts rutile above anatase, and hcp Co above bcc.", "The gap in r²SCAN is typically 20 to 30% too narrow, by our tests."], "caution": "Some of these results are doubtful; see the notes after them.", "values": {"host_band_gap_eV": 5.86, "stable_charges": null, "transition_levels": [{"charges": "+1/-1", "above_valence_band_eV": null, "below_conduction_band_eV": null}]}, "structure": {"cell": {"a": 13.253, "b": 13.169, "c": 8.504, "beta": 99.93}, "sites": [["Sr", "8f", 0.1842, 0.2463, 0.1993], ["Ga", "8f", 0.0799, 0.3735, 0.5242], ["Ga", "8f", 0.1301, 0.0713, 0.8804], ["Si", "8f", 0.0792, 0.1396, 0.508], ["Si", "8f", 0.1444, 0.4215, 0.9021], ["O", "8f", 0.0439, 0.1339, 0.9973], ["O", "8f", 0.059, 0.3743, 0.9977], ["O", "8f", 0.1076, 0.2503, 0.4405], ["O", "8f", 0.1189, 0.0647, 0.3795], ["O", "8f", 0.1356, 0.4568, 0.392], ["O", "8f", 0.1414, 0.1267, 0.6884], ["O", "8f", 0.1474, 0.3712, 0.729], ["O", "8f", 0.2503, 0.3751, 0.0061]], "relaxed_in": "r²SCAN", "starting_structure": "a measured one from the Crystallography Open Database"}, "ground_state": {"method": "r²SCAN", "program": "our DFT code", "energy_above_hull_meV_per_atom": 19, "magnetic_order": "none"}, "notes_on_the_results": {"notes": ["VASP then ran HSE06 on three of the defect's structures and on the perfect cell, with the atoms held. Those are the states that were stable in r²SCAN or might become so, and the hybrid hasn't tested any other charge. The valence-band top is the perfect cell's highest level, moved by r²SCAN's step from its k-point to the true top, and the gap of 5.9 eV is HSE06's by our DFT code.", "As the Fermi level rises through the gap, the defect's charge seems to go from +1 to −1. (+1/−1) isn't settled: at a charge of 0, the study in r²SCAN, with self-interaction taken out, traps its electron, and the hybrid binds it less than that study does, and by under 0.6 eV if at all, on a structure from that study. Whatever that state's energy, the charges +1 and −1 cross 4.93 eV above the valence-band top and 0.94 eV below the conduction-band bottom, so the donor level is at least that deep. The charge of −1 may not be stable at all, since the state at a charge of 0 may lie lower.", "Counting from the valence-band top, the study from r²SCAN's energies, in the same gap, has (+1/0) at 4.57 eV; (0/−1) unsettled at 5.05 eV. That study's energy at a charge of 0 isn't plain r²SCAN's, whose self-interaction tends to spread a carrier. The trapped electron's energy is taken from its orbital, as calculated in the same structure without that carrier. Not all of that study's levels are settled.", "At a charge of +1, it has 8 O at 2.38 to 2.69 Å, where Sr had 7 O at 2.44 to 2.88 Å. At a charge of −1, it has 7 O at 2.30 to 2.70 Å, where Sr had 7 O at 2.44 to 2.88 Å (of which 1 O is now 3.22 Å away), and lies 0.5 Å off the site, and one Ga atom has moved 0.8 Å away from the defect's site.", "With self-interaction taken out, the study in r²SCAN traps an electron 1.29 eV from the conduction-band bottom, at a charge of 0. Methods can differ by half an eV or more on such a carrier, even on one structure.", "These further numbers aren't settled. A state at a charge of 0 isn't counted, since a carrier is bound less than in r²SCAN with its self-interaction taken out. If it is counted, then by HSE06's own states, at +1, 0 and −1, the metastable (+1/0) lies 0.48 eV below the conduction-band bottom.", "HSE06 often makes so wide a gap too narrow, by a few tenths of an eV or, in the widest, by over 2 eV, so levels may lie further from one edge or both than is given, and one just inside the true gap may be missed.", "The remaining notes are on the crystal's structure and ground state.", "The crystal lies 19 meV per atom above another structure of this formula, one from the Materials Project in space group P2_1/c."]}, "run_times": {"this_property": ["Our DFT code, r²SCAN single point (52 atoms, 18 k-points): 10 s on 16 vCPUs (AMD EPYC).", "Our DFT code, HSE06 single point (52 atoms, 8 k-points): 2.1 min on 32 vCPUs (AMD EPYC).", "Our DFT code, r²SCAN single point with band energies (52 atoms, 36 k-points, bands at 4 k-points): 16 s on 16 vCPUs (AMD EPYC).", "Our DFT code, r²SCAN DFPT Γ-point phonons, permittivity and Born charges with their ground state (52 atoms, 18 k-points, further k-points of its own for the field's response): 3.8 min on 16 vCPUs (AMD EPYC).", "pydefect, finite-size charge corrections, 20 runs: 2 to 5 s each on 4 vCPUs, summing to 56 s.", "Its runs, timed or not, include those on the perfect crystal, and the semilocal search for the defect's structures."]}}